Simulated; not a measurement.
{"formula": "GeO2", "space_group": "C222_1", "property": "spin–orbit splittings at the band edges", "method": {"name": "r²SCAN with spin–orbit coupling", "program": "dft", "known_error": "In our tests on 11 semiconductors with no atom heavier than tellurium, r²SCAN's split-off energies were typically 5% under the measured ones (in Carrier and Wei, arXiv:cond-mat/0403409), while its gaps are usually too narrow, and its spin splittings have had only one test against measurement (Sakano et al., arXiv:1205.3005)."}, "notes": ["The bands, and so the gap, were made self-consistent with spin–orbit coupling, with no atom moved.", "Coordinates of k are in the reciprocal axes of the conventional cell.", "The remaining notes are on the crystal's structure and ground state.", "The gap in r²SCAN is typically 20 to 30% too narrow, by our tests."], "structure": {"cell": {"a": 5.017, "b": 9.028, "c": 8.578}, "sites": [["Ge", "8c", 0.1165, 0.1622, 0.4367], ["O", "4a", 0.7284, 0, 0], ["O", "4b", 0, 0.1375, 0.25], ["O", "8c", 0.1443, 0.1981, 0.9338]], "relaxed_in": "r²SCAN", "starting_structure": "a calculated one from the Alexandria database"}, "values": {"r²SCAN_gap_without_the_coupling_eV": 4.26, "r²SCAN_gap_with_the_coupling_eV": 4.26, "valence_top_at": "near k = (0.06, 1, 0)", "conduction_bottom_at": "Γ", "valence_spin_splitting_meV": 1, "valence_spin_splitting_coefficient_α_eV_Å": "under 0.05", "conduction_spin_splitting_meV": 0, "conduction_spin_splitting_coefficient_α_eV_Å": "under 0.05"}, "measured": ["Measured on GeO2 (rutile, P42/mnm): band gap 4.68 eV.", "Measured on GeO2 (rutile, P42/mnm): band gap 4.68 eV (10 K, optical absorption).", "Measured on GeO2 (rutile, P42/mnm): optical gap 5.35 eV (direct-allowed transition)."], "ground_state": {"method": "r²SCAN", "program": "dft", "energy_above_hull_meV_per_atom": 100, "magnetic_order": "none"}, "notes_on_the_results": {"notes": ["Without the coupling, neither edge is a threefold level that lies clear of the other bands, so no split-off energy is given.", "Spins at the valence edge: the band's two branches lie 1.4 meV apart. The edge lies 0.070 Å⁻¹ from the zone-boundary point k = (0, 1, 0), where time reversal makes them meet, and under 1 meV higher than the band there. Near that point they have no splitting that is linear in k, or one with a coefficient under 0.05 eV Å. The fit gives about 0.010, which is too small to be resolved here.", "Spins at the conduction edge: the band's two branches lie within 1 meV of each other. Near Γ they have no splitting that is linear in k, or one with a coefficient under 0.05 eV Å.", "The remaining notes are on the crystal's structure and ground state.", "The crystal lies 100 meV per atom above another structure of this formula, one from the Materials Project in space group P4_2/mnm."]}, "run_times": {"this_property": ["r²SCAN+SOC single point with band energies (12 atoms, 48 k-points, with a search for the band edges over many further k-points): 25 s on 16 vCPUs (AMD EPYC)."]}}